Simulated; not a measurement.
{"formula": "La5AgAl4", "space_group": "P4/mmm", "property": "Bader charges", "method": {"name": "r²SCAN, with Bader's analysis of the density", "program": "our DFT code", "known_error": "In our tests on over 100 crystals, our DFT code's and VASP's mean charges of an element differed by 0.01 e in the median, and by about 0.3 e at most, in perchlorates, where our DFT code's match a calculation with all the electrons."}, "notes": ["Sites are numbered by element in the order of the structure's list, and are given only where an element's atoms differ by 0.05 e or more.", "A Bader charge is not an oxidation state: in a salt it's usually smaller, and in an alloy it also counts how the atoms share the space.", "Our own script averages the atoms' charges, and gives any maximum of the density on a bond between two like atoms of a non-metal or metalloid to those atoms.", "Electrons between the atoms, as in an electride, count as an atom's unless the density has a maximum there."], "structure": {"cell": {"a": 3.776, "c": 19.447}, "sites": [["La", "1a", 0, 0, 0], ["La", "2g", 0, 0, 0.198], ["La", "2g", 0, 0, 0.3963], ["Ag", "1d", 0.5, 0.5, 0.5], ["Al", "2h", 0.5, 0.5, 0.0986], ["Al", "2h", 0.5, 0.5, 0.2995]], "relaxed_in": "r²SCAN", "starting_structure": "a calculated one from the Alexandria database"}, "values": {"mean_charges_e": {"La": 1.12, "Ag": -1.11, "Al": -1.12}, "charges_of_unlike_sites_e": {"La1": 1.09, "La2": 1.09, "La3": 1.16, "Al1": -1.09, "Al2": -1.15}, "mean_basin_volumes_Å3": {"La": 25.5, "Ag": 30.3, "Al": 29.9}}, "ground_state": {"method": "r²SCAN", "program": "our DFT code", "energy_above_hull_meV_per_atom": 69, "magnetic_order": "none"}, "run_times": {"this_property": ["Our DFT code, r²SCAN single point with Bader charges (10 atoms, 324 k-points): 24 s on 4 vCPUs (AMD EPYC)."]}}